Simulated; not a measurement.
{"formula": "RbLiHfF6", "space_group": "P-31c", "property": "band gap under pressure", "method": {"name": "r²SCAN, from cells of slightly less and more volume with the shape and atoms relaxed, at 0 K", "program": "dft", "known_error": "In our tests of r²SCAN on nine mostly stiff crystals without moments, the gap's dE/d ln V was on average 1.0 eV from the measured one and its dE/dP 7 meV per GPa, though a soft crystal's error per GPa can be many times that."}, "notes": ["The slopes leave out spin–orbit coupling, which can change them.", "The remaining notes are on the crystal's structure and ground state.", "The gap of a halide in r²SCAN is typically 25 to 35% too narrow, by our tests."], "structure": {"cell": {"a": 5.392, "c": 12.181}, "sites": [["Rb", "2b", 0, 0, 0], ["Li", "2c", "1/3", "2/3", 0.25], ["Hf", "2d", "2/3", "1/3", 0.25], ["F", "12i", 0.0053, 0.3859, 0.6574]], "relaxed_in": "r²SCAN", "starting_structure": "a calculated one from the Alexandria database"}, "values": {"gap_slope_with_pressure_meV_per_GPa": 111, "gap_slope_with_log_volume_eV": -2.96, "least_direct_gap_slope_with_log_volume_eV": -2.57, "hydrostatic_bulk_modulus_GPa": 26.7}, "ground_state": {"method": "r²SCAN", "program": "dft", "energy_above_hull_meV_per_atom": 29, "band_gap_eV": 8.22, "band_gap_with_spin_orbit_eV": 8.21, "magnetic_order": "none"}, "notes_on_the_results": {"notes": ["With 2% less and more volume (steps of 0.02 in ln V), and the shape and atoms relaxed, the pressure changes by +0.56 and −0.50 GPa, which is a bulk modulus of 26.7 GPa. Each 1% of volume changes a by 0.25% and c by 0.51%.", "The r²SCAN gap changes by +57 meV when squeezed and by −61 meV when stretched, so dE/d ln V is −2.96 eV and dE/dP is 111.1 meV per GPa.", "The least direct gap changes by +50 meV when squeezed and by −52 meV when stretched, so its dE/d ln V is −2.57 eV and its dE/dP is 96.2 meV per GPa."]}, "run_times": {"this_property": ["r²SCAN relaxation in a fixed cell, 5 runs (18 atoms, 147 k-points): from 6 s (1 step) to 15 s (4 steps) on 16 vCPUs (Intel Xeon), summing to 51 s.", "r²SCAN single point with band energies, 3 runs (18 atoms, 48 k-points): from 12 s (bands at 30 k-points) to 22 s (bands at 31 k-points) on 4 vCPUs, summing to 46 s.", "Together these used 17 vCPU-minutes."]}}